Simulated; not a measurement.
{"formula": "Tl3InNp2S6", "space_group": "C2/m", "property": "relaxed structure and formation energy", "method": {"name": "r²SCAN+rVV10", "program": "dft", "known_error": "On compounds of Pa to Cm in our tests, with or without rVV10, it missed over 50 measured formation enthalpies by 0.07 to 0.08 eV per atom and 147 volumes by 2.2% on average."}, "notes": ["A learned potential took the relaxation's first steps, and DFT finished it. No distortion of lower symmetry was looked for, except any that an order of spins or orbitals brings, so the crystal may be unstable against one.", "The values with spin–orbit coupling rest on a further run, with no atom moved and the spins started along c. All the others leave it out. With Pa to Cm we haven't tested the coupling's effect on the formation energy against measurement, and it can differ much between functionals and between programs.", "The hull is built from a list of measured and predicted phases of these elements, in the same method. Most of those were relaxed by a learned potential and then loosely by DFT, which in a few left the potential's cell as it was.", "In our tests the cohesive energies of Th to Cm missed by up to 1 eV per atom.", "Without spin–orbit coupling, which lowers free atoms of Tl, Pb, Bi and Po, the cohesive energy is too high.", "A label such as Tl1 counts that element's sites, in the structure's order.", "The formation energy is relative to hcp Tl, fcc In, α-Np and orthorhombic S₈.", "Our list of phases has no other structure of this formula, so none was compared.", "A partly filled 5f shell has several states in r²SCAN, and a calculation can end in one that is up to 0.1 eV per atom above the lowest, with another gap and another ranking of the magnetic orders.", "The moments on neptunium are the spins alone, without the orbital moment, which opposes the spin and is usually as large or larger. The real moments on neptunium, and their order, may be quite different, or they may vanish.", "Neptunium has no stable isotope, so this crystal is radioactive.", "r²SCAN+rVV10 can give a metal moments that are too large, or that the real one lacks, and can choose the wrong order."], "caution": "Some of these results are doubtful; see the notes after them.", "values": {"formation_energy_eV_per_atom": -1.192, "energy_above_hull_meV_per_atom": 45, "cohesive_energy_eV_per_atom": 4.36, "band_gap_eV": 0.0, "states_at_fermi_level_per_eV_per_atom": 0.03, "unenhanced_sommerfeld_coefficient_mJ_per_K2_per_mol_of_atoms": 0.06, "density_g_per_cm3": 7.36, "volume_Å3_per_atom": 26.22, "magnetic_order": "ferromagnetic", "kind_of_order_is_decided_in_this_method": false, "net_moment_μB_per_formula_unit": 8.0, "formation_energy_with_spin_orbit_eV_per_atom": -1.101, "band_gap_with_spin_orbit_eV": 0.0, "states_at_fermi_level_with_spin_orbit_per_eV_per_atom": 0.2, "dimensions_of_bonding": 3, "is_polar": false, "nearest_neighbours_Å": {"In–S": 2.66, "Np–S": 2.8, "Tl–S": 3.19}, "neighbours": {"Tl1": "6 S (4 at 3.20 and 2 at 3.27 Å) [TlS₆ octahedron, angles 74 to 106°]", "Tl2": "6 S (2 at 3.19, 2 at 3.20 and 2 at 3.28 Å) [TlS₆ octahedron, angles 75 to 104°]", "In": "6 S (4 at 2.66 and 2 at 2.71 Å) [InS₆ octahedron]", "Np": "6 S (2 at 2.80, 2 at 2.81 and 2 at 2.82 Å) [NpS₆ octahedron, angles 82 to 95°]", "S1": "1 In at 2.71 Å, 2 Np at 2.82 Å and 3 Tl (2 at 3.19 and 1 at 3.27 Å)", "S2": "1 In at 2.66 Å, 2 Np at 2.80 and 2.81 Å and 3 Tl (2 at 3.20 and 1 at 3.28 Å)"}, "shortest_distances_of_other_pairs_Å": {"Tl–Tl": 4.0}, "lowest_mixture_of_other_formulas": [{"formula": "Tl3InS3", "space_group": "P2_1/m", "share_of_atoms": 0.583, "formation_energy_eV_per_atom": -0.595, "structure_is_by_analogy": true}, {"formula": "Np2S3", "space_group": "Pnma", "share_of_atoms": 0.417, "formation_energy_eV_per_atom": -2.137, "structure_is_from": "the Materials Project"}], "energy_above_that_mixture_meV_per_atom": 45}, "structure": {"cell": {"a": 7.017, "b": 12.13, "c": 7.758, "beta": 107.63}, "sites": [["Tl", "2a", 0, 0, 0], ["Tl", "4g", 0, 0.3295, 0], ["In", "2d", 0, 0.5, 0.5], ["Np", "4h", 0, 0.1659, 0.5], ["S", "4i", 0.2481, 0, 0.7049], ["S", "8j", 0.2751, 0.159, 0.3027]], "relaxed_in": "r²SCAN+rVV10", "before_relaxation": {"source": "a calculated one from the Alexandria database", "space_group": "C2/m", "cell": {"a": 7.254, "b": 12.297, "c": 7.711, "beta": 107.06}, "sites": [["Tl", "2a", 0, 0, 0], ["Tl", "4g", 0, 0.3456, 0], ["In", "2d", 0, 0.5, 0.5], ["Np", "4h", 0, 0.1689, 0.5], ["S", "4i", 0.1947, 0, 0.6892], ["S", "8j", 0.2438, 0.1863, 0.2937]]}}, "notes_on_the_results": {"notes": ["The states at the Fermi level are averaged over about 0.1 eV. Its bands overlap so little that this average may be what gives it most of them, so they and the Sommerfeld coefficient are only rough.", "Another state ties with parallel spins, which are shown by convention.", "Through its 6 S, each Tl shares edges with 6 Tl, 2 In and 4 Np, and corners with 2 In and 4 Np. Through its 6 S, In shares edges with 6 Tl and 6 Np, and corners with 6 Tl. Through its 6 S, Np shares edges with 6 Tl, 3 In and 3 Np, and corners with 6 Tl.", "The magnetic order is undecided, since the lowest states are too close to rank with confidence.", "The gap depends on the order: in r²SCAN+rVV10 and on the same k-points, another state, with opposed spins and no net moment, has a gap that is 0.07 eV wider.", "Any gap is under 0.05 eV, as the valence and conduction bands touch or nearly do. They are at most 0.01 eV apart. r²SCAN puts the filled 5f levels of neptunium too high and the empty ones too low, which can close a gap, and then makes its magnetic order unreliable.", "With spin–orbit coupling it has no gap, as the valence and conduction bands, of both spins together, overlap by at least 0.32 eV.", "Its bands, in r²SCAN+rVV10, touch or overlap only slightly, and that functional can close a real gap."]}, "run_times": {"relaxation_and_ground_state": ["The learned potential PET-OMat, first guess at the structure, which DFT may not use (12 atoms): 9 s on 4 vCPUs (AMD EPYC).", "r²SCAN+rVV10 single point (12 atoms, 30 k-points, spin-polarised): 2.4 min on 4 vCPUs (Intel Xeon).", "r²SCAN+rVV10 single point, 15 runs (spin-polarised, light settings): from 34 s (12 atoms, 108 k-points) to 6.5 min (48 atoms, 36 k-points) on 16 vCPUs, summing to 21 min.", "r²SCAN+rVV10 relaxation, 3 runs (spin-polarised): from 4.7 min (12 atoms, 294 k-points, 2 steps) to 13 min (12 atoms, 135 k-points, 12 steps) on 16 vCPUs (Intel Xeon), summing to 25 min.", "r²SCAN+rVV10 single point with band energies, 3 runs (12 atoms, 294 k-points, spin-polarised): from 2.5 min (bands at 136 k-points) to 4.5 min (bands at 25 k-points) on 16 vCPUs (Intel Xeon), summing to 10 min.", "r²SCAN+rVV10 single point with density of states (12 atoms, 63 k-points, 504-point k-mesh for the density of states, spin-polarised): 67 s on 16 vCPUs (Intel Xeon).", "r²SCAN+rVV10+SOC single point with density of states (12 atoms, 63 k-points, 504-point k-mesh for the density of states): 6.5 min on 16 vCPUs (Intel Xeon).", "r²SCAN+rVV10+SOC single point with band energies (12 atoms, 63 k-points, bands at 16 k-points): 5.7 min on 16 vCPUs (Intel Xeon).", "Together these used 19 vCPU-hours."]}}